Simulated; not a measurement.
{"formula": "SrTaSbO6", "space_group": "P-31c", "property": "large polarons", "method": {"name": "r²SCAN, by Fröhlich's model and Feynman's solution of it, from the band masses, the Born charges and the vibrations at Γ", "program": "dft", "known_error": "In our tests on six simple semiconductors and halides, the electrons' coupling lay within 20% of the value that follows from measurements in five (listed by Devreese, arXiv:cond-mat/0004497) and was half of it in CuCl (whose measured phonon we took from memory), and holes, edges of d or f bands and compounds of Pb, Bi or Po weren't tested."}, "notes": ["Spin–orbit coupling is left out. Where an edge is made of the levels of Ta or Sb, other than s levels, it can change that carrier's mass severalfold, and the other values change with the mass.", "Masses are in electron masses, at the polar phonons' energy from each band edge, and α is the Fröhlich coupling. The model leaves out short-range forces, which can trap a carrier whatever its α.", "The remaining notes are on the crystal's structure and ground state.", "In a wide-gap oxide of Ti, V, Nb, Ta, Mo or W, the gap in r²SCAN is typically 0 to 15% below the measured edge of absorption, by our tests."], "values": {"electron_frohlich_coupling": 3.5, "electron_polaron_binding_meV": 213, "electron_polaron_mass_m_e": 2.6, "hole_frohlich_coupling": null, "hole_polaron_binding_meV": null, "hole_polaron_mass_m_e": null, "mean_longitudinal_polar_phonon_meV": 62}, "structure": {"cell": {"a": 5.327, "c": 10.643}, "sites": [["Sr", "2b", 0, 0, 0], ["Ta", "2c", "1/3", "2/3", 0.25], ["Sb", "2d", "2/3", "1/3", 0.25], ["O", "12i", -0.0009, 0.3812, 0.1468]], "relaxed_in": "r²SCAN", "starting_structure": "a calculated one from the Alexandria database"}, "ground_state": {"method": "r²SCAN", "program": "dft", "energy_above_hull_meV_per_atom": 54, "magnetic_order": "none"}, "notes_on_the_results": {"notes": ["ε∞ is 3.56 and ε₀ is 12.3, and 1/ε∞ − 1/ε₀, as a mean over directions, is 0.200. The longitudinal polar modes that screen most lie between 20 and 87 meV. One mean stands for them only roughly.", "Electrons, at Γ: the conductivity mass is 0.84, and α uses ⟨√m⟩² = 1.1, over 2 bands. Summed over the polar modes, α is 3.50, and with a mean phonon of 58 meV the length √(ħ/2mω) is 7.6 Å. The polaron is bound by 213 meV, and its mass is 2.6. With the band's anisotropy, the coupling adds to the polaron's mass, to first order, as α = 4.71 would in a round band. The bands' mixing, which is left out, would make the polaron heavier. By direction and band, the masses run from about 0.48 to 30 or more, so one mass stands for them only roughly.", "Holes, at M: the conductivity mass is 7.5, and α uses ⟨√m⟩² = 5.8. Summed over the polar modes, α is 7.44, and with a mean phonon of 62 meV the length √(ħ/2mω) is 3.3 Å. The polaron is bound by 543 meV, and its mass is 150. By direction and band, the masses run from about 3.4 to 10 or more, so one mass stands for them only roughly. The polaron's binding and mass are unsure, since so strongly coupled a carrier may well trap itself and hop, which a large polaron's model doesn't describe. Many carriers would lie further from the edge than the band was followed, so the conductivity mass and the polaron's mass are rough. None of these numbers for the holes counts as a value, since in r²SCAN another valley, or a flat stretch of the band, lies within 0.05 eV of their edge, and the model leaves that out.", "Each band within 0.12 eV of an edge is calculated out to 0.4 Å⁻¹ from it, and interpolated smoothly between the calculated directions. The conductivity mass is from the carriers' mean squared speed in those bands, by Boltzmann's weights. Their kT is set to two fifths of the phonons' energy, so that a parabolic band's current would be carried at that energy.", "For the coupling and the range of masses, a band is taken as a parabola in each direction, which understates α and the polaron's mass where it flattens further out. Where it doesn't reach the phonons' energy, the parabola is fitted where it comes nearest to that, and is rough. In the coupling, a split-off band counts by its Boltzmann factor at 300 K, or is left out if it's over 0.04 eV away and flat in some direction. A polaron's mass is the conductivity mass times the factor that Feynman's whole solution gives for the ellipsoid that best fits its band."]}, "run_times": {"this_property": ["r²SCAN DFPT Γ-point phonons, permittivity and Born charges with their ground state (18 atoms, 48 k-points, further k-points of its own for the field's response): 69 s on 16 vCPUs (Intel Xeon).", "r²SCAN single point with band energies, 2 runs (18 atoms, 48 k-points): 5 s (bands at 56 k-points) and 12 s (bands at 98 k-points) on 16 vCPUs.", "r²SCAN single point with band energies, 2 runs (18 atoms, 48 k-points, bands at 3 k-points): 4 to 5 s each on 4 vCPUs (AMD EPYC).", "r²SCAN single point with band energies (18 atoms, 48 k-points, bands at 169 k-points): 43 s on 4 vCPUs (Intel Xeon).", "Together these used 26 vCPU-minutes."]}}